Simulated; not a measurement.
{"formula": "Pd2CuAg2", "space_group": "C2/c", "property": "Bader charges", "method": {"name": "r²SCAN, with Bader's analysis of the density", "program": "our DFT code", "known_error": "In our tests on over 100 crystals, our DFT code's and VASP's mean charges of an element differed by 0.01 e in the median, and by about 0.3 e at most, in perchlorates, where our DFT code's match a calculation with all the electrons."}, "notes": ["A Bader charge is not an oxidation state: in a salt it's usually smaller, and in an alloy it also counts how the atoms share the space.", "Our own script averages the atoms' charges, and gives any maximum of the density on a bond between two like atoms of a non-metal or metalloid to those atoms.", "Electrons between the atoms, as in an electride, count as an atom's unless the density has a maximum there."], "structure": {"cell": {"a": 12.37, "b": 4.776, "c": 5.38, "beta": 106.73}, "sites": [["Pd", "8f", 0.0948, 0.092, 0.4506], ["Cu", "4e", 0, 0.5933, 0.25], ["Ag", "8f", 0.1956, 0.4127, 0.1482]], "relaxed_in": "r²SCAN", "starting_structure": "a calculated one from the Alexandria database"}, "values": {"mean_charges_e": {"Pd": -0.19, "Cu": 0.23, "Ag": 0.07}, "mean_basin_volumes_Å3": {"Pd": 16.2, "Cu": 12.2, "Ag": 15.7}}, "ground_state": {"method": "r²SCAN", "program": "our DFT code", "energy_above_hull_meV_per_atom": 62, "magnetic_order": "none"}, "run_times": {"this_property": ["Our DFT code, r²SCAN single point with Bader charges (10 atoms, 675 k-points): 18 s on 16 vCPUs (AMD EPYC)."]}}